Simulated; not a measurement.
{"formula": "Sc3MnAl3Si2", "space_group": "P-62m", "property": "vacancy", "of": {"defect": "Mn vacancy", "charge": 0}, "method": {"name": "r²SCAN supercell, relaxed in a fixed cell", "program": "dft", "known_error": "In 25 pure metals the vacancy's energy was 0.3 eV from the measured one on average and up to 1.1 eV off; no alloy or metallic compound was checked, and of magnetic compounds only two oxides, whose O vacancies were 0.3 and 0.9 eV too high."}, "notes": ["It is in an antiferromagnetic supercell of 54 atoms that repeats every 10.4 Å.", "In the compound the chemical potential of Mn is at most its element's, and wherever it is lower, the vacancy costs less by as much.", "The remaining notes are on the crystal's structure and ground state.", "r²SCAN can give a metal moments that are too large, or that the real one lacks, and can choose the wrong order."], "structure": {"cell": {"a": 6.634, "c": 4.022}, "sites": [["Sc", "3f", 0.4191, 0, 0], ["Mn", "1a", 0, 0, 0], ["Al", "3g", 0.758, 0, 0.5], ["Si", "2d", "1/3", "2/3", 0.5]], "relaxed_in": "r²SCAN", "starting_structure": "a calculated one from the Open Quantum Materials Database"}, "values": {"formation_energy_with_its_atom_put_in_its_element_eV": 1.25, "the_same_with_no_atom_moved_eV": 1.33, "element_as": "antiferromagnetic δ-Mn (space group Im-3m, lower in r²SCAN than its usual form)", "change_of_net_moment_muB": 2.7}, "ground_state": {"method": "r²SCAN", "program": "dft", "energy_above_hull_meV_per_atom": 0, "magnetic_order": "antiferromagnetic"}, "notes_on_the_results": {"notes": ["Relaxing moves the nearest atoms: 6 Al by 0.01 Å inwards; 3 Sc by 0.07 Å inwards.", "A learned potential (PET-OMat) gave DFT its first guess, and found no other low minimum by pushing the atoms around this vacancy."]}, "run_times": {"this_property": ["The learned potential PET-OMat, relaxations of a supercell with a vacancy (53 atoms, 1 defect position): 26 s on 16 vCPUs (Intel Xeon).", "r²SCAN relaxation in a fixed cell, 2 runs (3×3×3 k-mesh, spin-polarised, 4 steps): 46 s (54 atoms) and 1.9 min (53 atoms) on 16 vCPUs.", "r²SCAN single point, 3 runs (spin-polarised): from 19 s (53 atoms, 3×3×3 k-mesh) to 2.5 min (53 atoms, 175 k-points) on 16 vCPUs, summing to 5.0 min.", "r²SCAN single point (18 atoms, 81 k-points, spin-polarised): 25 s on 4 vCPUs (Intel Xeon).", "Together these used 2.2 vCPU-hours.", "Its runs, timed or not, include those on the perfect crystal, but not any shared ones behind its element's energy."]}}